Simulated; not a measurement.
{"formula": "SnGeTe2", "space_group": "R3m", "property": "surface energy and band edges", "of": {"face": "(0 0 0 1)", "terminations": ["Te, with Sn at 1.71 Å beneath it as cut", "Ge, with Te at 1.43 Å beneath it as cut"]}, "method": {"name": "r²SCAN+rVV10 on a slab", "program": "dft"}, "notes": ["The cut breaks 19.8 Ge–Te (3.26 Å) bonds per nm², for the two new faces together.", "The slab's two sides differ, so its energy and stress are their means, and any pair of numbers is in the order of the terminations.", "The slab is bare and stoichiometric. A learned potential (PET-OMat) chose its cut.", "The values leave out spin–orbit coupling.", "The remaining notes are on the crystal's structure and ground state.", "With spin–orbit coupling a gap in r²SCAN+rVV10 is usually too narrow, so it needn't be nearer the real one than the gap without."], "caution": "Some of these results are doubtful; see the notes after them.", "values": {"mean_surface_energy_J_per_m2": null, "ionisation_energy_eV": null, "electron_affinity_eV": null}, "structure": {"cell": {"a": 4.184, "c": 24.708}, "sites": [["Sn", "3a", 0, 0, 0], ["Ge", "3a", 0, 0, 0.1752], ["Te", "3a", 0, 0, 0.5974], ["Te", "3a", 0, 0, 0.7841]], "relaxed_in": "r²SCAN+rVV10", "starting_structure": "a calculated one from the Alexandria database", "slab": {"atoms": 12, "thickness_A": 24.7, "surface_cell": {"a": 4.18, "b": 4.18, "gamma": 120.0}}}, "ground_state": {"method": "r²SCAN+rVV10", "program": "dft", "energy_above_hull_meV_per_atom": 63, "magnetic_order": "none"}, "notes_on_the_results": {"notes": ["As cut, the slab seems to have an electric field inside, from a polar cut or from charge that passes between its sides, and it wasn't relaxed. Another termination of this face needn't have one. Such a field tilts a slab's levels, and makes its energy depend on its thickness. So its figures are unreliable, and none is given as a value.", "The remaining notes are on the crystal's structure and ground state.", "Another structure of this formula, one from Alexandria in space group R-3m, lies 27 meV per atom below the crystal.", "In r²SCAN+rVV10, a gap as narrow as this crystal's is often half the real one, or less."], "on_the_method": {"known_error": "None applies, since it gives no value."}}, "run_times": {"this_property": ["The learned potential PET-OMat, first guess at the structure, which DFT may not use (4 atoms): 12 s on 4 vCPUs (AMD EPYC).", "The learned potential PET-OMat, screening and relaxations of candidate slabs, 6 runs (at most 128 atoms): from 32 s (1 face) to 2.8 min (12 faces) on 16 vCPUs, summing to 7.1 min.", "r²SCAN+rVV10 single point, 16 runs: from 13 s (4 atoms, 245 k-points) to 2.0 min (4 atoms, 1,729 k-points) on 4 vCPUs (AMD EPYC), summing to 11 min.", "r²SCAN+rVV10 single point, 33 runs: from 14 s (12 atoms, 169 k-points, cell with vacuum) to 4.5 min (56 atoms, 42 k-points, cell with vacuum) on 16 vCPUs, summing to 50 min.", "r²SCAN+rVV10 relaxation in a fixed cell, 3 runs (cell with vacuum): from 51 s (28 atoms, 18 k-points, 6 steps) to 78 s (28 atoms, 36 k-points, 6 steps) on 16 vCPUs (AMD EPYC), summing to 3.1 min.", "r²SCAN+rVV10 single point with band energies (28 atoms, 78 k-points, bands at 21 k-points, cell with vacuum): 1.7 min on 16 vCPUs (AMD EPYC).", "r²SCAN+rVV10 single point with band energies (4 atoms, 196 k-points, bands at 1 k-point): 8 s on 4 vCPUs (AMD EPYC).", "HSE06 single point with band energies (4 atoms, 196 k-points, bands at 7 k-points): 33 s on 16 vCPUs (AMD EPYC).", "HSE06 single point (20 atoms, 15 k-points, cell with vacuum): 12 min on 16 vCPUs (AMD EPYC).", "Together these used 21 vCPU-hours.", "These runs were for 13 cuts of its faces together."]}}